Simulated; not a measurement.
{"formula": "Zn4(P2S6)3", "space_group": "C2/m", "property": "point defect", "of": {"defect": "interstitial H"}, "method": {"name": "DD-RSH-CAM supercell at one k-point, with the atoms held where r²SCAN+rVV10 left them after a search in PBEsol, and corrected for its size", "program": "VASP 6.6.1, with our DFT code for the band gap and the permittivities, and pydefect 0.10.1 for the correction", "known_error": "This sort of defect wasn't checked systematically, but donors' levels deeper than 0.1 eV were 0.4 eV from measured ones on average, and anion vacancies' 0.2 eV."}, "notes": ["Charges from +1 to −1 were calculated, in a supercell of 56 atoms whose images lie 10.6 Å apart. There, at one mean-value k-point, away from Γ, VASP relaxed 13 defect structures with PBEsol, and then, with r²SCAN+rVV10, the best at each charge that the defect held. A relaxation stops, often at its first step in the second functional, once it is predicted to gain under 4 meV more in the first or 8 meV in the second, and that gain is counted. One that runs out of steps may have up to 50 meV left. The size correction (after Kumagai and Oba) uses a static permittivity of 4.8 to 7.5 by axis.", "Only its likeliest places were calculated, so a lower one may have been missed. Only the nearest neighbours are listed, so longer bonds may be left out.", "The remaining notes are on the crystal's structure and ground state.", "The gap in r²SCAN+rVV10 is typically 20 to 30% too narrow, by our tests."], "values": {"host_band_gap_eV": 3.52, "stable_charges": [1, -1], "transition_levels": [{"charges": "+1/-1", "above_valence_band_eV": 2.17, "below_conduction_band_eV": 1.35}]}, "structure": {"cell": {"a": 18.169, "b": 10.608, "c": 6.531, "beta": 95.74}, "sites": [["Zn", "8j", 0.1255, 0.1738, 0.1751], ["P", "4i", 0.0241, 0, 0.8495], ["P", "4i", 0.2805, 0, 0.1228], ["P", "4i", 0.3751, 0, 0.7923], ["S", "4i", 0.0733, 0, 0.3441], ["S", "4i", 0.2583, 0, 0.7954], ["S", "4i", 0.3966, 0, 0.119], ["S", "8j", 0.0804, 0.1621, 0.829], ["S", "8j", 0.0842, 0.3498, 0.3419], ["S", "8j", 0.2474, 0.3383, 0.7469]], "relaxed_in": "r²SCAN+rVV10", "starting_structure": "a measured one from the Crystallography Open Database"}, "ground_state": {"method": "r²SCAN+rVV10", "program": "our DFT code", "energy_above_hull_meV_per_atom": 0, "magnetic_order": "none"}, "notes_on_the_results": {"notes": ["VASP then ran DD-RSH-CAM on three of the defect's structures and on the perfect cell, with the atoms held. Those are the states that were stable in r²SCAN or might become so, and the hybrid hasn't tested any other charge. The valence-band top is the perfect cell's highest level, moved by r²SCAN's step from its k-point to the true top, and the gap of 3.5 eV is DD-RSH-CAM's by our DFT code. DD-RSH-CAM's share of exact exchange falls from 100% at short range to 21% at long range, which is the inverse of the crystal's electronic permittivity, and is half way between at 0.4 Å.", "As the Fermi level rises through the gap, the defect's charge goes from +1 to −1. (+1/−1) lies 2.17 eV above the valence-band top and 1.35 eV below the conduction-band bottom. It takes more than one electron at once (negative U), and there the charge 0 lies 0.24 eV higher.", "Counting from the valence-band top, the study from r²SCAN+rVV10's energies, in HSE06's gap of 2.8 eV, has (+1/−1) at 1.60 eV. That puts (+1/−1) 1.17 eV below HSE06's conduction-band bottom.", "At a charge of +1, it has 1 S at 1.35 Å. At a charge of −1, it has 1 S at 1.40 Å, and one S atom has moved 0.7 Å towards it."]}, "run_times": {"this_property": ["Our DFT code, r²SCAN DFPT permittivity and Born charges with their ground state (28 atoms, 30 k-points, further k-points of its own for the field's response): 62 s on 16 vCPUs (AMD EPYC).", "Our DFT code, RPA@r²SCAN dielectric matrix at one q-point with its ground state (28 atoms, 2 k-points, 2,612 empty bands, 100 eV screening cutoff): 3.3 min on 16 vCPUs (AMD EPYC).", "Our DFT code, DD-RSH-CAM single point (28 atoms, 30 k-points): 4.5 min on 32 vCPUs (AMD EPYC).", "Our DFT code, DD-RSH-CAM's screened stand-in single point with band energies (28 atoms, 30 k-points, bands at 2 k-points): 4.7 min on 32 vCPUs (AMD EPYC).", "Our DFT code, r²SCAN single point (28 atoms, 24 k-points): 19 s on 4 vCPUs (AMD EPYC).", "Our DFT code, r²SCAN single point (28 atoms, 64 k-points): 10 s on 16 vCPUs (AMD EPYC).", "Our DFT code, r²SCAN single point with band energies, 4 runs (28 atoms): from 8 s (24 k-points, bands at 11 k-points) to 14 s (24 k-points, bands at 47 k-points) on 16 vCPUs (AMD EPYC), summing to 44 s.", "Our DFT code, HSE06 single point with band energies (28 atoms, 30 k-points, bands at 2 k-points): 5.5 min on 32 vCPUs (AMD EPYC).", "Our DFT code, r²SCAN DFPT Γ-point phonons, permittivity and Born charges with their ground state (28 atoms, 30 k-points, further k-points of its own for the field's response): 2.6 min on 16 vCPUs (AMD EPYC).", "pydefect, finite-size charge corrections, 15 runs: 2 to 3 s each on 4 vCPUs (Intel Xeon), summing to 38 s.", "Its runs, timed or not, include those on the perfect crystal, and the semilocal search for the defect's structures."]}}